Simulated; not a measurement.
{"formula": "MnCoZn2", "space_group": "I4/mmm", "property": "magnetocrystalline anisotropy and orbital moments", "method": {"name": "r²SCAN with spin–orbit coupling, in the projected form, by second variation, summed by tetrahedra", "program": "dft", "known_error": "On 20 ferromagnetic metals in our tests, given their measured structures and orders, it had the measured easy direction for 16 and the anisotropy constant within a factor of two for 10, but another order can reverse its sign. r²SCAN has no unique form for spins that can tilt. On 60 random magnets with small cells, in the DFT code but with smearing, older PAW data and coarser k-meshes, the spin–orbit part in its multicollinear form, which we trust less, differed from the projected form's by a median of 21%, and had the other sign for 6. In the projected form, second variation came within 10% of self-consistent runs for 56 of the 58 of those that had both."}, "notes": ["The anisotropy is for 0 K, and includes the dipolar energy. We haven't tested the orbital moments against measurements.", "An element's sites are numbered as they come in the structure.", "The remaining notes are on the crystal's structure and ground state.", "r²SCAN puts the magnetic metals Cr, Fe and Co too low in energy beside many of their compounds, so one that has been made can seem unstable, most of all where that element is among its competing phases.", "r²SCAN can give a metal moments that are too large, or that the real one lacks, and can choose the wrong order."], "values": {"anisotropy_constant_MJ_per_m3": -0.32, "anisotropy_energy_meV_per_magnetic_atom": -0.052, "easy_plane_at_right_angles_to": "c", "direction_is_clear_of_the_k_point_error": true, "orbital_moments_μB": {"spins along c": {"Mn": 0.018, "Co": 0.052}, "spins along a": {"Mn": 0.013, "Co": 0.059}}}, "structure": {"cell": {"a": 4.198, "c": 11.633}, "sites": [["Mn", "4e", 0, 0, 0.1346], ["Co", "4d", 0, 0.5, 0.25], ["Zn", "4c", 0, 0.5, 0], ["Zn", "4e", 0, 0, 0.364]], "relaxed_in": "r²SCAN", "starting_structure": "a calculated one from the Alexandria database"}, "ground_state": {"method": "r²SCAN", "program": "dft", "energy_above_hull_meV_per_atom": 10, "magnetic_order": "antiferromagnetic"}, "notes_on_the_results": {"notes": ["In the calculated order, spins are parallel out to 2.97 Å, and opposed in all of the Mn–Mn pairs at 3.13 Å and in none at 4.00 Å. The real crystal's pattern can be another.", "Spin–orbit coupling is added to the collinear state by second variation. In r²SCAN the spin moments within atomic spheres are Mn ±3.39, Co ±1.57, Zn2 ±0.05 μB. The magnetic atoms are taken to be those of Mn and Co.", "The spins lie in the plane at right angles to c. Along c they cost 0.052 meV per magnetic atom more, so K = −0.324 MJ/m³, to within about 0.008 from the k-points and how they are summed.", "In meV per magnetic atom, the energy along a less that along c is made of +0.040 from spin–orbit coupling in second variation with smearing, +0.000 from removing the smearing and −0.092 from the dipolar fields between the atoms (without a sample's shape). Half the change in each element's spin–orbit energy is Mn +0.016, Co +0.025, Zn −0.002. That splits what two elements cause together equally between them, and would add up to the first part if second order were exact.", "Orbital moments are means over a site's atoms, projected on orthogonalised (Löwdin) atomic orbitals, in second variation, and positive where parallel to the atom's spin.", "The dipolar part is summed over the spin density of the run without spin–orbit coupling. It leaves out each atom's field on itself, taking an atom to be all the points that lie nearest to it. With touching spheres as the atoms, it would be −0.091 meV per magnetic atom, in place of −0.092.", "In its projected form, r²SCAN sees the spin density only along the direction that is being tested, so a tilt of the spins away from that direction has no exchange field.", "The finest k-mesh has 1,600 points. The directions' energies are summed on it by tetrahedra, which have no smearing but converge more slowly with the k-mesh. The density, the spin and orbital moments and the elements' shares have a Gaussian smearing of 0.1 eV. The PAW data and the cutoff, of 561 eV, are the defaults of the DFT code.", "The remaining notes are on the crystal's structure and ground state.", "The crystal lies 10 meV per atom above another structure of this formula, one from Alexandria in space group I4/mmm too but with its atoms arranged differently."]}, "run_times": {"this_property": ["r²SCAN single point (16 atoms, 200 k-points, spin-polarised): 21 s on 4 vCPUs (Intel Xeon).", "NumPy and SciPy, dipolar sum over the spin density: 7 s on 4 vCPUs (Intel Xeon).", "r²SCAN single point with force-theorem magnetic anisotropy, continued from the converged state (16 atoms, 200 k-points, 1,600-point k-mesh for the non-self-consistent bands, spin-polarised): 5.0 min on 4 vCPUs (Intel Xeon).", "Together these used 22 vCPU-minutes."]}}